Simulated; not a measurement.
{"formula": "Na5HF4", "space_group": "R-3m", "property": "band gap", "method": {"name": "HSE06, without phonons or spin–orbit coupling, but for the values that name the coupling", "program": "dft"}, "notes": ["HSE06's band edges were sought on its k-mesh, at points where the ground state's bands lie at or near their edges, and where its own levels pointed to a narrower gap. So a place that symmetry doesn't fix is usually taken from those bands, and is only rough.", "Coordinates of k are in the reciprocal axes of the conventional cell."], "values": {"band_gap_eV": 4.84, "gap_type": "indirect", "valence_top_at": "near k = (0.33, 0.33, 0)", "conduction_bottom_at": "zone-boundary point k = (0, 0, 1.5)", "least_direct_gap_eV": 6.56, "least_direct_gap_at": "zone-boundary point k = (0, 0.5, 1)", "band_gap_with_spin_orbit_eV": 4.84}, "structure": {"cell": {"a": 3.27, "c": 40.074}, "sites": [["Na", "3a", 0, 0, 0], ["Na", "6c", 0, 0, 0.2014], ["Na", "6c", 0, 0, 0.3992], ["H", "3b", 0, 0, 0.5], ["F", "6c", 0, 0, 0.0988], ["F", "6c", 0, 0, 0.3004]], "relaxed_in": "r²SCAN", "starting_structure": "a calculated one from the Alexandria database"}, "ground_state": {"method": "r²SCAN", "program": "dft", "energy_above_hull_meV_per_atom": 3, "band_gap_eV": 4.12, "magnetic_order": "none"}, "notes_on_the_results": {"notes": ["Spin–orbit coupling doesn't change the gap in r²SCAN on this structure, and so is taken not to change HSE06's."], "on_the_method": {"known_error": "In our tests on ten ionic halides to which it gave 4 to 6 eV, HSE06 was 1.1 to 2.6 eV narrower than the measured band gap."}}, "run_times": {"this_property": ["HSE06 single point with band energies (10 atoms, 49 k-points, bands at 4 k-points): 16 s on 16 vCPUs (Intel Xeon).", "r²SCAN+SOC single point with band energies (10 atoms, 100 k-points, with a search for the band edges over many further k-points): 10 s on 16 vCPUs (Intel Xeon).", "Together these used 6.9 vCPU-minutes.", "Of these, the runs added for a study of the band edges with spin–orbit coupling (methods run: r²SCAN+SOC) used 2.7 vCPU-minutes.", "A calculation may also rest on runs that weren't added for it."]}}